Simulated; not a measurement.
{"formula": "Ba7SrTi8O24", "space_group": "I4mm", "property": "band gap under pressure", "method": {"name": "r²SCAN, from cells of slightly less and more volume with the shape and atoms relaxed, at 0 K", "program": "dft", "known_error": "In our tests of r²SCAN on nine mostly stiff crystals without moments, the gap's dE/d ln V was on average 1.0 eV from the measured one and its dE/dP 7 meV per GPa, though a soft crystal's error per GPa can be many times that."}, "notes": ["The remaining notes are on the crystal's structure and ground state.", "The gap in r²SCAN is typically 20 to 30% too narrow, by our tests."], "caution": "Some of these results are doubtful; see the notes after them.", "structure": {"cell": {"a": 7.928, "c": 16.353}, "sites": [["Ba", "2a", 0, 0, 0], ["Ba", "2a", 0, 0, 0.2486], ["Ba", "2a", 0, 0, 0.4981], ["Ba", "4b", 0, 0.5, 0.2488], ["Ba", "4b", 0, 0.5, 0.499], ["Sr", "2a", 0, 0, 0.7528], ["Ti", "8c", 0.2482, 0.2482, 0.6292], ["Ti", "8c", 0.2489, 0.2489, 0.8774], ["O", "8c", 0.2455, 0.2455, 0.7406], ["O", "8c", 0.2494, 0.2494, 0.9894], ["O", "8d", 0.2466, 0, 0.8671], ["O", "8d", 0.2481, 0, 0.6189], ["O", "8d", 0.251, 0, 0.1201], ["O", "8d", 0.2511, 0, 0.3679]], "relaxed_in": "r²SCAN", "starting_structure": "an ordered model of a disordered alloy, made by putting other elements into a structure from the Materials Project or the Crystallography Open Database and relaxing it with the learned potential PET-OMat"}, "values": {"gap_slope_with_pressure_meV_per_GPa": 7.1, "gap_slope_with_log_volume_eV": -0.84, "least_direct_gap_slope_with_log_volume_eV": null, "hydrostatic_bulk_modulus_GPa": 117}, "ground_state": {"method": "r²SCAN", "program": "dft", "energy_above_hull_meV_per_atom": 4, "band_gap_eV": 2.24, "magnetic_order": "none"}, "notes_on_the_results": {"notes": ["With 2% less and more volume (steps of 0.02 in ln V), and the shape and atoms relaxed, the pressure changes by +2.59 and −2.11 GPa, which is a bulk modulus of 117 GPa. Each 1% of volume changes a by 0.12% and c by 0.76%.", "The r²SCAN gap changes by +17 meV when squeezed and by −16 meV when stretched, so dE/d ln V is −0.84 eV and dE/dP is 7.1 meV per GPa.", "The least direct gap is given no slope, since the cell folds the bands of a smaller one.", "Its elastic constants didn't settle whether the structure is mechanically stable, and these results are for it with its symmetry kept.", "A slope of under 1 eV in the volume is within the method's error, so even its sign is unsure."]}, "run_times": {"this_property": ["r²SCAN relaxation in a fixed cell, 7 runs (40 atoms, 75 k-points): from 29 s (3 steps) to 52 s (5 steps) on 16 vCPUs (AMD EPYC), summing to 4.9 min.", "r²SCAN single point with band energies, 3 runs (40 atoms, 16 k-points, bands at 20 k-points): 16 to 17 s each on 16 vCPUs (AMD EPYC), summing to 49 s.", "Together these used 91 vCPU-minutes."]}}